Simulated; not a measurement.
{"formula": "BaCu2O2", "space_group": "I4_1/amd", "property": "point defect", "of": {"defect": "F on O's site"}, "method": {"name": "r²SCAN supercell at one k-point, searched from several starting structures in PBEsol, relaxed in VASP, given its energies by single points in our DFT code, corrected for its size, and set against HSE06's band edges", "program": "VASP 6.6.1 for the supercells' structures, with our DFT code for their energies, our DFT code for the band edges and the permittivity, and pydefect 0.10.1 for the correction", "known_error": "Twenty donors' levels were 0.15 eV from measured ones on average, but the seven deeper than 0.1 eV were 0.4 off and the worst 1.4; formation energies were 0.5 eV off for Schottky and Frenkel pairs, nearly all in halides, and a like calculation of neutral oxygen vacancies was 0.8 eV off. All those tests but the oxygen vacancies' had VASP's energies for the supercells, and not our DFT code's. The cells weren't relaxed again in our DFT code, which would usually change the energies only slightly. A capture's relaxation and emission peak are more sensitive to that."}, "notes": ["Charges from +1 to −1 were calculated, in a supercell of 50 atoms whose images lie 10.0 Å apart. There, at one mean-value k-point, away from Γ, VASP relaxed ten defect structures with PBEsol, and then, with r²SCAN, the best at each charge that the defect held. A relaxation stops, often at its first step in the second functional, once it is predicted to gain under 4 meV more in the first or 8 meV in the second, and that gain is counted. One that runs out of steps may have up to 50 meV left. The size correction (after Kumagai and Oba) uses a static permittivity of 11.0 to 16.5 by axis.", "F₂ and O₂ are taken as no richer than at 1000 K and 1 bar, and all else is at 0 K.", "The remaining notes are on the crystal's structure and ground state.", "r²SCAN puts Cu's and Ag's filled d levels too high, so such a compound's gap is typically 0.8 to 1.5 eV too narrow, and can close."], "caution": "Some of these results are doubtful; see the notes after them.", "structure": {"origin_choice": 2, "cell": {"a": 5.729, "c": 10.033}, "sites": [["Ba", "4a", 0, 0.75, 0.125], ["Cu", "8d", 0, 0, 0.5], ["O", "8e", 0, 0.25, 0.1372]], "relaxed_in": "r²SCAN", "starting_structure": "a measured one from the Crystallography Open Database"}, "values": {"host_band_gap_eV": 2.58, "stable_charges": [1, 0, -1], "transition_levels": [{"charges": "+1/0", "above_valence_band_eV": 1.69, "below_conduction_band_eV": 0.89}, {"charges": "0/-1", "above_valence_band_eV": 1.91, "below_conduction_band_eV": 0.67}], "formation_energy_with_fermi_level_at_valence_band_top_eV": {"+1": 1.16, "0": 2.86, "-1": 4.77}, "formation_energy_with_fermi_level_in_mid_gap_eV": 2.45, "growth_for_these_energies": {"favours_the_defect": "most", "chemical_potentials_from_elements_at_0_K_eV": {"F": -4.08, "O": -1.54}, "in_equilibrium_with": ["elemental Cu", "solid BaF₂ from the Materials Project"]}, "unpaired_electrons": {"+1": 0, "0": 1, "-1": 0}, "capture_of_a_carrier": {"charge_before": 0, "captures": "hole", "zero_phonon_line_eV": 1.69, "relaxation_energy_eV": null, "mean_phonon_energy_meV": null, "huang_rhys_factor": null, "classical_barrier_to_nonradiative_capture_eV": null, "emission_peak_if_radiative_eV": null, "emission_width_at_300_K_eV": null}}, "ground_state": {"method": "r²SCAN", "program": "our DFT code", "energy_above_hull_meV_per_atom": 0, "magnetic_order": "none"}, "notes_on_the_results": {"notes": ["Aligned by the mean electrostatic potential, HSE06's valence-band top lies 0.84 eV below r²SCAN's, and its conduction-band bottom 0.18 eV above r²SCAN's, whose gap is 1.56 eV with the supercell's settings. Unless it is said below, a deep level stays put while those edges move, so its depth changes by that edge's shift.", "The formation energies and levels are from single points in our DFT code with r²SCAN, at the same k-point, on the structures that VASP relaxed: the perfect cell's and the defect's at charges of +1, 0 and −1. The elements' energies are our DFT code's too, as the chemical potentials are. The structures, the spins, the orbitals that decide which states count and the relaxation that follows a capture are VASP's. So are r²SCAN's own gap and band edges above.", "At a charge of +1, it has 2 Cu at 1.92 to 2.03 Å and 1 Ba at 2.76 Å, where O had 2 Cu at 1.83 Å and 1 Ba at 2.63 Å. At a charge of 0, with one unpaired electron and 63% of the atoms' spin on four Cu, it has 1 Cu at 2.19 Å and 3 Ba at 2.51 to 2.80 Å, where O had 2 Cu at 1.83 Å and 3 Ba at 2.63 to 2.87 Å, and lies 0.6 Å off the site, and 2 Cu atoms have moved 0.8 to 0.9 Å off their sites. At a charge of −1, it has 3 Cu at 2.38 to 2.67 Å and 3 Ba at 2.48 to 2.79 Å, where O had 2 Cu at 1.83 Å and 3 Ba at 2.63 to 2.87 Å, and lies 1.0 Å off the site, and 2 Cu atoms have moved 0.7 Å off their sites.", "At a charge of 0 the defect can capture a hole from the valence-band top, which frees 1.69 eV. The energy that the atoms then give to phonons is uncertain, since before they move the captured carrier may lie partly in a band, so it isn't given, and nor is what follows from it. Any error in HSE06's gap passes into these energies.", "The charge 0 is stable by only 0.11 eV, which is within this method's error, so it may not be stable at all. Only the nearest neighbours are listed, so longer bonds may be left out. HSE06 often makes so wide a gap too narrow, by a few tenths of an eV or, in the widest, by over 2 eV, so levels may lie further from one edge or both than is given, and one just inside the true gap may be missed. The edges' error also passes into the formation energies of charged states, and of those with a shallow or localised carrier."]}, "run_times": {"this_property": ["Our DFT code, r²SCAN single point, 5 runs: from 9 s (10 atoms, 75 k-points) to 32 s (50 atoms, 1 k-point, spin-polarised) on 4 vCPUs (Intel Xeon), summing to 97 s.", "Our DFT code, HSE06 single point (10 atoms, 75 k-points): 19 s on 16 vCPUs (AMD EPYC).", "Our DFT code, r²SCAN single point with band energies (10 atoms, 5×5×5 k-mesh, bands at 4 k-points): 8 s on 4 vCPUs (AMD EPYC).", "Our DFT code, r²SCAN DFPT Γ-point phonons, permittivity and Born charges with their ground state (10 atoms, 5×5×5 k-mesh, 5×5×5 k-mesh for the density and further k-points of its own for the field's response): 31 s on 16 vCPUs (AMD EPYC).", "pydefect, finite-size charge corrections, 11 runs: 2 to 3 s each on 4 vCPUs (AMD EPYC), summing to 26 s.", "Its runs, timed or not, include those on the perfect crystal, and any on an element, but not those behind its hull of competing phases."]}}